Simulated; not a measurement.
{"formula": "GaI2", "space_group": "R3c", "property": "relaxed structure and formation energy", "method": {"name": "r²SCAN+rVV10", "program": "our DFT code", "known_error": "On crystals of molecules or chains in our tests, it missed measured formation enthalpies by 0.07 eV per atom and volumes by 3% on average. Its competing phases and elements may have used any of our builds. Put on one zero, their energies agreed within 0.13 meV per atom in nine of ten, but about one magnetic run in fifty ended in another state."}, "notes": ["The values with spin–orbit coupling rest on a further run, with no atom moved. All the others leave it out. In our tests on six compounds, our DFT code and VASP differed by 0.01 eV per atom on average in the coupling's effect on the formation energy.", "The hull is built from a list of measured and predicted phases of these elements, in the same method. Most of those were relaxed by a learned potential and then loosely by DFT, which in a few left the potential's cell as it was.", "A label such as Ga1 counts that element's sites, in the structure's order.", "A real form can lie above another if it is made at high pressure or temperature. DFT can also misrank two forms, as r²SCAN puts rutile above anatase, and hcp Co above bcc.", "The gap of a halide in r²SCAN+rVV10 is typically 25 to 35% too narrow, by our tests."], "values": {"formation_energy_eV_per_atom": -0.484, "energy_above_hull_meV_per_atom": 14, "cohesive_energy_eV_per_atom": 2.46, "band_gap_eV": 2.38, "gap_is_direct": false, "least_direct_gap_eV": 2.52, "density_g_per_cm3": 4.65, "volume_Å3_per_atom": 38.51, "magnetic_order": "none", "formation_energy_with_spin_orbit_eV_per_atom": -0.472, "band_gap_with_spin_orbit_eV": 2.29, "least_direct_gap_with_spin_orbit_eV": 2.42, "dimensions_of_bonding": 1, "is_polar": true, "nearest_neighbours_Å": {"Ga–I": 2.54}, "neighbours": {"Ga1": "4 I at 2.54 to 2.60 Å [GaI₄ tetrahedron]", "Ga2": "7 I at 3.18 to 3.62 Å [1 more I at 4.25 Å]", "I1": "4 Ga (1 at 2.60 and 3 at 3.39 to 3.62 Å)", "I2": "2 Ga at 2.56 and 3.18 Å (86° apart)", "I3": "3 Ga (1 at 2.57, 1 at 3.30 and 1 at 3.47 Å)", "I4": "2 Ga at 2.54 and 3.36 Å (81° apart)"}, "shortest_distances_of_other_pairs_Å": {"Ga–Ga": 3.88}, "lowest_mixture_of_other_formulas": [{"formula": "Ga2I3", "space_group": "P2_1/c", "share_of_atoms": 0.556, "formation_energy_eV_per_atom": -0.439, "structure_is_from": "the Materials Project"}, {"formula": "GaI3", "space_group": "P2_1/c", "share_of_atoms": 0.444, "formation_energy_eV_per_atom": -0.543, "structure_is_from": "the Materials Project"}], "energy_above_that_mixture_meV_per_atom": 1}, "measured": ["Measured at an unlisted temperature: a = 25.215 Å and c = 7.839 Å (Gerlach et al., Zeitschrift für anorganische und allgemeine Chemie 486, 7, 1982; COD 1537330). The relaxed volume is 3.6% smaller. In the measured cell, the relaxed fractional coordinates put every atom within 0.25 Å of its measured place.", "Measured: volume 39.97 Å³/atom (diffraction)."], "structure": {"cell": {"a": 25.233, "c": 7.542}, "sites": [["Ga", "18b", -0.0016, 0.1936, 0], ["Ga", "18b", 0.0125, 0.1626, 0.4968], ["I", "18b", -0.0037, 0.0943, 0.8958], ["I", "18b", 0.0774, 0.4053, 0.4047], ["I", "18b", 0.0784, 0.5098, 0.8441], ["I", "18b", 0.1674, 0.4117, 0.8826]], "relaxed_in": "r²SCAN+rVV10", "before_relaxation": {"source": "a measured one from the Crystallography Open Database", "space_group": "R3c", "cell": {"a": 25.215, "c": 7.839}, "sites": [["Ga", "18b", 0.0001, 0.1949, 0], ["Ga", "18b", 0.0018, 0.1574, 0.5015], ["I", "18b", 0.0004, 0.097, 0.8948], ["I", "18b", 0.0749, 0.4047, 0.4206], ["I", "18b", 0.0777, 0.5074, 0.8447], ["I", "18b", 0.175, 0.4154, 0.8583]]}}, "notes_on_the_results": {"notes": ["DFT reaches this structure both by itself and after a learned potential has taken the relaxation's first steps. No distortion of lower symmetry was looked for, except any that an order of spins or orbitals brings, so the crystal may be unstable against one.", "Through its 4 I, Ga1 shares edges with 3 Ga, and a corner with 1 Ga (Ga–I–Ga 98°). Through its 7 I, Ga2 shares edges with 5 Ga, and corners with 5 Ga.", "The strongest bonds, judged by their lengths, form chains, and the shortest contact between those is I–I at 4.09 Å.", "The formation energy is relative to α-Ga and solid I₂.", "The crystal lies 14 meV per atom above another structure of this formula, one built by analogy with a form of GaIBr, in space group C2/m. That structure has a formation energy of −0.499 eV per atom and 40.7 Å³ per atom, and is listed with 6 atoms in its primitive cell. On its own mesh of k-points, that structure's gap is 1.9 eV in r²SCAN+rVV10.", "The relaxed crystal is itself among the listed phases, one from the Materials Project, and the Materials Project or the COD lists a sample in its space group.", "No moments survive from a start with parallel spins.", "The band gap is indirect, from Γ to a point near k = (0.89, 0.1, 0.27). The least direct gap lies at a point near k = (0.88, 0.01, 0.22). Here k is in the reciprocal axes of the conventional cell."]}, "run_times": {"relaxation_and_ground_state": ["The learned potential PET-MAD, first guess at the structure, which DFT may not use (36 atoms): 16 s on 4 vCPUs (AMD EPYC).", "Our DFT code, r²SCAN+rVV10 single point, 2 runs (36 atoms, 7 k-points, spin-polarised): 52 to 67 s each on 16 vCPUs (Intel Xeon).", "Our DFT code, r²SCAN+rVV10 single point (36 atoms, 5 k-points): 76 s on 4 vCPUs (Intel Xeon).", "Our DFT code, r²SCAN+rVV10 relaxation, 4 runs (36 atoms): from 22 s (5 k-points, 6 steps) to 41 s (45 k-points, 2 steps) on 16 vCPUs, summing to 2.0 min.", "Our DFT code, r²SCAN+rVV10 single point with band energies, 3 runs (36 atoms, 7 k-points): from 80 s (bands at 27 k-points) to 2.7 min (bands at 19 k-points) on 16 vCPUs (Intel Xeon), summing to 6.6 min.", "Our DFT code, r²SCAN+rVV10+SOC single point with band energies (36 atoms, 5 k-points, bands at 10 k-points): 79 s on 16 vCPUs (AMD EPYC).", "Together these used 3.3 vCPU-hours."]}}